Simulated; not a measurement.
{"step": "CH3CHC(O)CCHC* → CH2CHC(O)CCHC* + H*", "face": "Mo(110)", "about": "Part of a network of reactions for the thermal atomic layer deposition of Mo on itself. The slab was cut from the crystal at rev-vdW-DF2's lattice (a = 3.149 Å), and is 6.7 Å thick, with its lowest 50% of atoms held. In rev-vdW-DF2's tests of this slab with Cl, CO and an adatom, a finer k-mesh than the energies' moved an energy of adsorption by up to 0.03 eV (1.5%), a wider cell (where the site was the same) by 0.02 eV (0.8%), and more held layers by 0.02 eV (0.9%), where the percentages are of those energies' mean size. ", "method": "Plane-wave PAW DFT in our DFT code. rev-vdW-DF2 made the structures and vibrations, from starts that learned potentials proposed, and r²SCAN+rVV10, optB88-vdW and RPBE are single points on those structures. optB88-vdW is close kin to rev-vdW-DF2, so their agreement shows little, and RPBE has no dispersion, so it binds large fragments too weakly. A star marks what is adsorbed. Each fragment is alone in its cell on a clean face, where a film that grows is crowded and rough. Energies are electronic, with no zero-point energy unless they say so. The slab is Mo64, with its lowest 32 atoms held, in a cell of 1.12 nm² by 25 Å, with a dipole correction. Its k-mesh is 2×2 shifted for structures and 3×3 for energies, which are extrapolated from a Gaussian smearing of 0.2 eV. Each energy had a search for lower electronic states. rev-vdW-DF2's also tested for a magnet, and the other methods have spin only where it found one. Wavenumbers are with the slab held still, so by the reduced mass the stretch of a bond to one of its atoms is too low, by up to about half where that atom is much the lighter. Reactants and products are each at their lowest found, and apart, from runs that aren't among those timed here. Atoms count as bonded within 1.22 times the sum of their covalent radii plus 0.1 Å, and hollows of different stacking aren't told apart.", "search": "The learned potential PET-MAD began 18 scans and 40 guesses with the bonds half made, and refined the lowest, which it also tried at 24 other places. Another learned potential climbed from 32 copies of the lowest tops. DFT tried 2 of the lowest paths, and a lower one may exist. Moves between sites and conformers are taken to be faster than the step. One calculator jumped between all these structures, which is the likely cause of any warning on its trajectory's energy.", "known_errors": ["Against 15 barriers of small molecules on Ru, Rh, Ir and NiAl, derived from measurements (three are those of functionals that match molecular beams, one of them RPBE), the mean absolute error was 0.41 eV (46% of the mean size) in rev-vdW-DF2, 0.50 (55%) in r²SCAN+rVV10, 0.35 (39%) in optB88-vdW and 0.16 (18%) in RPBE. On average rev-vdW-DF2 put the 7 from the gas 0.56 eV (77%) too low, the 5 splittings on the surface 0.29 eV (31%) too low and the 3 recombinations 0.28 eV (22%) too high. In rev-vdW-DF2, 29 differences between them of over 0.2 eV (0.87 on average) were 58% off, and 86% had the right sign. So rev-vdW-DF2 missed our pass mark (0.2 eV and 25%, with differences under 50% off and 85% right in sign). RPBE met it. Trends between faces are barely tested. No measured case had a halogen, a precursor or a large ligand, or was on Mo or a silicide.", "A random 162 steps were searched again on PET-MAD alone, about three times as hard and from another seed. In rev-vdW-DF2 its top was over 0.1 eV lower (about 14% of a typical barrier) in 24, and that much higher in 11. Only 10 of the lower ones were converged saddles that lead to the products, and those were at most 0.5 eV lower.", "As a test of the program alone, VASP made r²SCAN+rVV10 single points on the same structures for 1099 steps of smaller fragments without spin. Its barriers differed from our DFT code's by a mean 0.004 eV (0.6% of their mean size), and by at most 0.03."], "outcome": "The top is a saddle that was converged on DFT's forces, with a negative curvature along its mode. DFT relaxations from its two sides gave the structures before and after it. Those could stop at 0.05 eV/Å, so either may be a shelf and no true minimum.", "top_above_the_reactants_eV": {"rev-vdW-DF2": 0.34, "r²SCAN+rVV10": 0.32, "optB88-vdW": 0.47, "RPBE": 0.43, "range": "0.15 eV, 38% of their mean size (0.15 eV without RPBE)"}, "reaction_energy_eV": {"rev-vdW-DF2": -0.57, "r²SCAN+rVV10": -0.71, "optB88-vdW": -0.44, "RPBE": -0.31, "range": "0.40 eV, 79% of their mean size (0.27 eV without RPBE)", "signs": "agree"}, "rates": {"about": "By transition-state theory, at kT/h over the highest in free energy of the top and the two sides, with no tunnelling, diffusion or count of equivalent paths. Where two fragments meet, a constant is per site, and is to be multiplied by both coverages. The adsorbate's atoms vibrate harmonically on a rigid slab, with imaginary modes and those under 50 cm⁻¹ raised to that, which understates the entropy of what is loosely bound.", "°C": [200, 300, 400], "forward": {"rev-vdW-DF2_zero_point_change_to_the_top_eV": -0.18, "rev-vdW-DF2_prefactor_over_the_top_at_300_°C_per_s": "3.9e+12", "log10_rate_constant_per_s": {"rev-vdW-DF2": [10.8, 11.2, 11.5], "r²SCAN+rVV10": [10.9, 11.3, 11.5], "optB88-vdW": [9.4, 10.0, 10.4], "RPBE": [9.8, 10.3, 10.7], "range": [1.5, 1.3, 1.1], "range_without_RPBE": [1.5, 1.3, 1.1]}}, "backward": {"rev-vdW-DF2_zero_point_change_to_the_top_eV": 0.0, "rev-vdW-DF2_prefactor_over_the_top_at_300_°C_per_s": "2.1e+13", "log10_rate_constant_per_s": {"rev-vdW-DF2": [3.6, 5.4, 6.6], "r²SCAN+rVV10": [2.3, 4.3, 5.7], "optB88-vdW": [3.6, 5.3, 6.6], "RPBE": [5.4, 6.8, 7.8], "range": [3.1, 2.5, 2.1], "range_without_RPBE": [1.3, 1.1, 0.9]}}}, "in_rev-vdW-DF2": {"apart": {"CH3CHC(O)CCHC*": "C to 3 Mo; C to 1 Mo (×3); C to 2 Mo; O to 2 Mo", "CH2CHC(O)CCHC*": "C to 3 Mo (×3); C to 1 Mo; O to 2 Mo; C to 2 Mo (×2)", "H*": "H to 3 Mo"}, "along_the_path": {"before": {"eV_against_the_top_on_the_structures_mesh": -0.25, "parting_C9–H10_Å": 1.15, "bonded": "C to 4 Mo; C to 2 Mo (×2); C to 3 Mo; O to 1 Mo; C to 1 Mo (×2); H to 1 Mo"}, "top": {"eV_against_the_top_on_the_structures_mesh": 0.0, "parting_C9–H10_Å": 1.52, "bonded": "C to 4 Mo; C to 2 Mo (×3); C to 3 Mo; O to 1 Mo; C to 1 Mo; H to 1 Mo"}, "after": {"eV_against_the_top_on_the_structures_mesh": -0.53, "parting_C9–H10_Å": 2.44, "bonded": "C to 4 Mo; C to 2 Mo (×3); C to 3 Mo; O to 1 Mo; C to 1 Mo; H to 3 Mo"}}, "at_the_top": {"bonds_to_the_slab_Å": {"C1–Mo(s)": [2.04, 2.15, 2.28, 2.61], "C2–Mo(s)": [2.33, 2.65], "C4–Mo(s)": [2.17, 2.4, 2.4], "C5–Mo(s)": [2.31, 2.6], "O6–Mo(s)": [2.04], "C7–Mo(s)": [2.46, 2.54], "C9–Mo(s)": [2.38], "H10–Mo(s)": [1.83]}, "own_bonds_Å": {"C1–C2": 1.45, "C2–C4": 1.43, "C4–C5": 1.47, "C5–O6": 1.35, "C5–C7": 1.45, "C7–C9": 1.47}, "bader_charge_e": -2.42, "bader_charges_e": {"C1": -0.87, "C2": -0.11, "C4": -0.55, "C5": 0.48, "O6": -1.07, "C7": -0.2, "C9": -0.15}, "work_function_eV": {"clean": 4.84, "with_it": 4.42}, "d_band_centre_of_the_bonded_atoms_when_clean_eV": -0.21, "largest_move_of_a_slab_atom_Å": 0.21, "wavenumbers_cm-1": "981i 137 159 203 246 274 297 310 353 371 396 444 455 499 539 589 641 788 802 808 869 1011 1041 1073 1109 1144 1201 1217 1272 1336 1391 1652 2978 2993 3054 3077", "structure_Å": "C1 0.00 0.00 1.23; C2 1.14 -0.06 2.11; H3 1.12 -0.56 3.09; C4 2.33 0.60 1.65; C5 3.72 0.36 2.07; O6 4.15 -0.91 2.14; C7 4.70 1.42 2.19; H8 4.35 2.41 2.49; C9 6.09 1.10 2.50; H10 7.15 0.65 1.49; H11 6.64 1.90 3.00; H12 6.22 0.12 2.99; Mo(s) 1.65 -1.08 0.07; Mo(s) 0.82 1.62 0.08; Mo(s) -1.10 -1.22 0.02; Mo(s) -1.87 1.41 0.07; Mo(s) 3.50 1.46 0.05; Mo(s) 4.45 -1.24 0.16; Mo(s) 6.21 1.46 0.14"}}, "run_times": ["a search for a fragment's poses with the learned potential PET-MAD (76 atoms): 364 s on 16 vCPUs (AMD EPYC).", "a search for a step's saddles with the learned potential PET-MAD (76 atoms): 713 s on 16 vCPUs (AMD EPYC).", "rev-vdW-DF2 search for a saddle and its ends in our DFT code, with the learned potential PET-MAD choosing the steps (76 atoms): 686 s on 16 vCPUs (AMD EPYC).", "rev-vdW-DF2 relaxation of a slab in our DFT code (64 atoms): 29 s on 16 vCPUs (AMD EPYC).", "rev-vdW-DF2 single point on a slab in our DFT code, with a search for lower electronic states, 3 runs (64 to 76 atoms): 20 to 343 s each on 16 vCPUs (AMD EPYC).", "r²SCAN+rVV10 single point on a slab in our DFT code, with a search for lower electronic states, 2 runs (64 to 76 atoms): 166 to 191 s each on 16 vCPUs (AMD EPYC).", "optB88-vdW single point on a slab in our DFT code, with a search for lower electronic states, 2 runs (64 to 76 atoms): 41 to 64 s each on 16 vCPUs (AMD EPYC).", "RPBE single point on a slab in our DFT code, with a search for lower electronic states, 2 runs (64 to 76 atoms): 45 to 67 s each on 16 vCPUs (AMD EPYC, Intel Xeon).", "searches for saddles and their ends with a learned potential, and not DFT (76 atoms): 15 s on one shared H100.", "rev-vdW-DF2 force constants of an adsorbate by finite differences in our DFT code, 2 runs (76 atoms): 630 to 869 s each on 16 vCPUs (AMD EPYC)."]}